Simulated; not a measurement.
{"formula": "Ba2EuReO6", "space_group": "Fm-3m", "property": "Mössbauer parameters", "of": {"nucleus": "151Eu"}, "method": {"name": "r²SCAN", "program": "dft", "known_error": "In our tests its isomer shifts missed 26 measured ones by 1.3 mm/s on average, of a range of 14."}, "notes": ["The parameters are for atoms at rest. Velocities are for the γ ray of 21.54 keV.", "The isomer shift is against EuF₃, from the density at the nucleus by a straight line that is fitted to the measured shifts of 26 sites. It spreads the shifts of Eu(II) about half as widely again as they are measured. For Eu(III) it has held only in oxides and a fluoride. Beside Cl and Br, r²SCAN left that ion partly divalent, and its shift 4 mm/s too low.", "In a metal, Eu that is really trivalent or of intermediate valence can come out too nearly divalent, with a shift that is several mm/s too low.", "The values leave out spin–orbit coupling.", "The remaining notes are on the crystal's structure and ground state.", "r²SCAN puts Eu's filled 4f levels too high, which narrows the gap of a compound of divalent Eu or closes it, and its volume can be 5% too small. It also binds trivalent Eu too weakly, by about 0.6 eV for each Eu atom beyond its usual error, in our test against measurement.", "Without a U, r²SCAN can turn an insulating oxide or halide with moments into a metal.", "The magnetic orders were compared without spin–orbit coupling, which is strong on Re, and can change which is lowest.", "r²SCAN can give a metal moments that are too large, or that the real one lacks, and can choose the wrong order."], "caution": "The crystal's structure or ground state is in some doubt; see the notes after the results.", "structure": {"cell": {"a": 8.503}, "sites": [["Ba", "8c", 0.25, 0.25, 0.25], ["Eu", "4a", 0, 0, 0], ["Re", "4b", 0.5, 0.5, 0.5], ["O", "24e", 0.2724, 0, 0]], "relaxed_in": "r²SCAN", "starting_structure": "a calculated one from the Materials Project"}, "values": {"sites": {"Eu": {"isomer_shift_mm_per_s": -4.2, "quadrupole_coupling_mm_per_s": 0}}}, "ground_state": {"method": "r²SCAN", "program": "dft", "energy_above_hull_meV_per_atom": 0, "magnetic_order": "ferromagnetic"}, "notes_on_the_results": {"notes": ["No hyperfine field is given, since in our tests at Eu and Gd its contact part was 3 to 8 times the whole measured field.", "The remaining notes are on the crystal's structure and ground state.", "Its Eu has a moment of about 6 μB, which marks it as trivalent, or nearly so. The real trivalent ion has no moment in its ground state, since its orbital moment, which is left out here, cancels its spin. r²SCAN also puts its one empty majority-spin 4f level at or just above the Fermi level, which closes any real gap or makes it far too narrow.", "The Re ions lie on a symmetry axis and, by a rough count from the net moment, may have their d level partly filled. Uniform strains that split it led to no clearly lower state, but no run started from a Jahn–Teller distortion that alternates from ion to ion. So r²SCAN could have missed a gap that needs such a distortion, or an order of the orbitals or charges."]}, "run_times": {"this_property": ["r²SCAN single point with electric field gradients, 2 runs (10 atoms, spin-polarised): 26 s (11×11×11 k-mesh) and 51 s (14×14×14 k-mesh) on 16 vCPUs (AMD EPYC)."]}}